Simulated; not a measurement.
{"series": "Fe in silicides, on a metal's site", "what_changes": "the host", "about": "These values are gathered from the members' own records, and the series may have further members that aren't given here. A pair of members is compared in the methods that have both. The methods disagree on it if two put it in opposite orders, each by more than any stated margin, and it's otherwise too close to tell if one is within that margin. Signs are counted likewise. A percentage is null where the mean size is within the margin. Agreement between methods doesn't show that they're right.", "quantities": [{"quantity": "the solution energy from the guest's element, with the replaced atom going to its own pure element, in eV", "methods_and_checks": [{"for": ["C49 TiSi₂ (Ti site)", "TiSi (Ti site)", "TiSi₂ (Ti site)", "Ti₅Si₃ (Ti site)", "CoSi₂ (Co site)", "NiSi (Ni site)", "NiSi₂ (Ni site)", "Ni₂Si (Ni site)", "Ni₃Si (Ni site)", "ZrSi₂ (Zr site)", "NbSi₂ (Nb site)", "MoSi₂ (Mo site)", "Mo₃Si (Mo site)", "CsCl-type RuSi (Ru site)", "RhSi (Rh site)", "Pd₂Si (Pd site)", "TaSi₂ (Ta site)", "WSi₂ (W site)", "IrSi (Ir site)"], "about": "Calculated in the DFT code at 0 K, at r²SCAN's structures, which began from a learned potential's search. The other methods are single points. These solution energies haven't been checked against measurements."}, {"for": ["VSi₂ (V site)", "CoSi (Co site)"], "about": "The other methods are single points. These solution energies haven't been checked against measurements."}], "members": [{"member": "C49 TiSi₂ (Ti site)", "r²SCAN": 2.79, "PBEsol": 2.45, "RPBE": 2.34, "optB86b-vdW": 2.47}, {"member": "TiSi (Ti site)", "r²SCAN": 2.37, "PBEsol": 2.21, "RPBE": 2.06, "optB86b-vdW": 2.19}, {"member": "TiSi₂ (Ti site)", "r²SCAN": 2.03, "PBEsol": 1.37, "RPBE": 1.48, "optB86b-vdW": 1.47}, {"member": "Ti₅Si₃ (Ti site)", "r²SCAN": 0.97, "PBEsol": 0.61, "RPBE": 0.71, "optB86b-vdW": 0.69}, {"member": "VSi₂ (V site)"}, {"member": "CoSi (Co site)"}, {"member": "CoSi₂ (Co site)", "r²SCAN": 1.04, "PBEsol": 0.62, "RPBE": 0.66, "optB86b-vdW": 0.61}, {"member": "NiSi (Ni site)", "r²SCAN": 0.55, "PBEsol": 0.04, "RPBE": 0.11, "optB86b-vdW": 0.02}, {"member": "NiSi₂ (Ni site)", "r²SCAN": -0.45, "PBEsol": -0.83, "RPBE": -0.53, "optB86b-vdW": -0.69}, {"member": "Ni₂Si (Ni site)", "r²SCAN": 0.64, "PBEsol": 0.42, "RPBE": 0.45, "optB86b-vdW": 0.42}, {"member": "Ni₃Si (Ni site)", "r²SCAN": 0.54, "PBEsol": 0.61, "RPBE": 0.52, "optB86b-vdW": 0.58}, {"member": "ZrSi₂ (Zr site)", "note": "Its own record lists a doubt.", "r²SCAN": 3.52, "PBEsol": 3.29, "RPBE": 3.09, "optB86b-vdW": 3.26}, {"member": "NbSi₂ (Nb site)", "r²SCAN": 2.41, "PBEsol": 1.78, "RPBE": 1.87, "optB86b-vdW": 1.84}, {"member": "MoSi₂ (Mo site)", "note": "Its own record lists a doubt.", "r²SCAN": 1.74, "PBEsol": 1.34, "RPBE": 1.35, "optB86b-vdW": 1.35}, {"member": "Mo₃Si (Mo site)", "r²SCAN": 1.07, "PBEsol": 0.88, "RPBE": 0.84, "optB86b-vdW": 0.86}, {"member": "CsCl-type RuSi (Ru site)", "r²SCAN": 1.13, "PBEsol": 0.51, "RPBE": 0.7, "optB86b-vdW": 0.57}, {"member": "RhSi (Rh site)", "r²SCAN": 1.42, "PBEsol": 1.17, "RPBE": 1.21, "optB86b-vdW": 1.17}, {"member": "Pd₂Si (Pd site)", "r²SCAN": 1.21, "PBEsol": 1.48, "RPBE": 1.21, "optB86b-vdW": 1.39}, {"member": "TaSi₂ (Ta site)", "r²SCAN": 2.2, "PBEsol": 1.6, "RPBE": 1.68, "optB86b-vdW": 1.66}, {"member": "WSi₂ (W site)", "note": "Its own record lists a doubt.", "r²SCAN": 1.29, "PBEsol": 0.97, "RPBE": 0.93, "optB86b-vdW": 0.96}, {"member": "IrSi (Ir site)", "r²SCAN": 0.84, "PBEsol": 0.75, "RPBE": 0.7, "optB86b-vdW": 0.71}]}, {"quantity": "the migration barrier of the guest and a vacancy as a pair, along the easiest direction, in eV"}, {"quantity": "the activation energy at a fixed concentration of vacancies, in eV"}, {"quantity": "the binding energy of the lowest pair of the guest and a vacancy, positive where they attract, in eV"}]}